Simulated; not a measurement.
{"formula": "LiErGe", "space_group": "P-62m", "property": "Raman spectrum", "method": {"name": "harmonic modes at Γ, from force constants by perturbation theory in r²SCAN", "program": "Our DFT code, with our own scripts for the modes and their symmetries", "known_error": "In our tests on 8 metals, half of 23 measured Raman lines were met within 2.1%, but three were 13 to 15% off."}, "notes": ["Only a few kinds of bond are examined in naming a mode's motion, so it may also stretch others.", "The lines' areas aren't calculated.", "The k-points can move a metal's low modes far: in our tests a denser mesh raised one by half in one metal, and made a large imaginary one real in another.", "Our tests of these vibrations against measurement had no crystal with a partly filled 4f shell in the core.", "The remaining notes are on the crystal's structure and ground state.", "Er is calculated as trivalent, with its 4f electrons held in the core, so their moment and levels are left out. Its PAW file is pslibrary's, regenerated with an added f projector that was set by agreement with VASP."], "caution": "Some of these results are doubtful; see the notes after them.", "values": {"lines_allowed_by_symmetry": 10, "strongest_line_cm-1": null, "strongest_line_percent_of_area": null, "strongest_line_efficiency_1e-9_per_cm_per_sr": null, "total_efficiency_1e-9_per_cm_per_sr": null, "lines": [{"frequency_cm-1": 76, "symmetry": "A1′", "kinetic_energy_and_motion": "Er 100%"}, {"frequency_cm-1": 90, "symmetry": "E″", "kinetic_energy_and_motion": "Er 100%"}, {"frequency_cm-1": 103, "symmetry": "E′", "kinetic_energy_and_motion": "Er 87%"}, {"frequency_cm-1": 131, "symmetry": "E′", "kinetic_energy_and_motion": "Ge 72%, Er 26%"}, {"frequency_cm-1": 152, "symmetry": "E′", "kinetic_energy_and_motion": "Ge 83%, Er 17%"}, {"frequency_cm-1": 165, "symmetry": "E′", "kinetic_energy_and_motion": "Ge 99%"}, {"frequency_cm-1": 333, "symmetry": "E′", "kinetic_energy_and_motion": "Li 95%; stretches Li–Ge"}, {"frequency_cm-1": 376, "symmetry": "E′", "kinetic_energy_and_motion": "Li 99%; stretches Li–Ge"}, {"frequency_cm-1": 382, "symmetry": "E″", "kinetic_energy_and_motion": "Li 100%; stretches Li–Ge"}, {"frequency_cm-1": 405, "symmetry": "A1′", "kinetic_energy_and_motion": "Li 100%; stretches Li–Ge"}], "optical_modes_by_where_symmetry_allows_them": {"Raman": "2A1′ + 2E″", "infrared": "3A2″", "Raman and infrared": "6E′", "neither Raman nor infrared": "A1″ + 2A2′"}}, "structure": {"cell": {"a": 6.989, "c": 4.195}, "sites": [["Li", "3f", 0.2332, 0, 0], ["Er", "3g", 0.5763, 0, 0.5], ["Ge", "1b", 0, 0, 0.5], ["Ge", "2c", "1/3", "2/3", 0]], "relaxed_in": "r²SCAN", "starting_structure": "a calculated one from the Materials Project"}, "ground_state": {"method": "r²SCAN", "program": "our DFT code", "energy_above_hull_meV_per_atom": 0, "magnetic_order_without_4f_moments": "none"}, "notes_on_the_results": {"notes": ["In r²SCAN the crystal has no gap, so any laser would be in resonance.", "A separate calculation of its harmonic spectrum, by frozen waves, found no imaginary mode at its own wavevectors.", "The remaining notes are on the crystal's structure and ground state.", "Learned potentials relaxed some other structures of this formula and put them higher, and DFT didn't calculate them, so one may still be lower.", "The ground state's bands, in r²SCAN, touch or overlap only slightly, and that functional can close a real gap."]}, "run_times": {"this_property": ["Our DFT code, r²SCAN DFPT Γ-point phonons with their ground state (9 atoms, 588 k-points): 3.9 min on 16 vCPUs (AMD EPYC)."]}}